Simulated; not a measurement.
{"formula": "Ca6CoN5", "space_group": "P6_3/mcm", "property": "phonon spectrum", "method": {"name": "harmonic phonons by finite displacements in r²SCAN", "program": "The DFT code for the forces and phonopy 4.13 for the interpolation, with our own scripts for the force constants and sums", "known_error": "In our tests of r²SCAN on magnetic insulators, mostly with a U, the highest optical frequency at Γ, without any longitudinal shift, was typically 1% from the measured one and at worst 35% (17 crystals), and the entropy, which lacks the spins' part, up to 22% too low (4)."}, "notes": ["The force constants are from frozen waves at 6 distinct wavevectors, on a superlattice that is at least 12 Å across.", "Its magnetic state has less symmetry than its space group, as has any distortion that comes with it, which can split modes, and where it makes two kinds of one named point, the softer is listed.", "The LO–TO splitting is from Born charges and ε∞ found by perturbation theory with PBEsol+U, on the crystal as relaxed in PBEsol+U, with a U of 3.32 eV on Co, so the longitudinal modes and the highest frequency are less sure than the rest.", "The optical frequencies at Γ are without the shift of the longitudinal modes.", "The sums over the modes are given whether or not the crystal survives to each temperature, and leave out anharmonicity, thermal expansion and the spins' part.", "An instability between the calculated wavevectors could be missed, as could a weak one to a uniform strain.", "The Debye temperature is that of a Debye spectrum with the same mean frequency, and can lie far from the usual one, which rests on the sound waves.", "The dispersion's lines are in the reciprocal axes of the conventional cell, and run from Γ up to the wave that doubles the primitive cell. A point with * is interpolated, which is least sure for the lowest branches, and can make a real mode imaginary. At ζ = 0 the longitudinal modes have their shift for that direction. The moments make some equivalent directions unlike. Each line is only one of those, and its indices don't say which.", "The remaining notes are on the crystal's structure and ground state.", "r²SCAN can choose the wrong magnetic order, or give one to a crystal that really has none."], "caution": "The crystal's structure or ground state is in some doubt; see the notes after the results.", "structure": {"cell": {"a": 6.234, "c": 12.082}, "sites": [["Ca", "12k", 0.4003, 0, 0.1221], ["Co", "2a", 0, 0, 0.25], ["N", "4d", "1/3", "2/3", 0], ["N", "6g", 0.7085, 0, 0.25]], "relaxed_in": "r²SCAN", "starting_structure": "a guess, made by putting other elements into another crystal's structure, and relaxing or resizing it with learned potentials"}, "values": {"has_imaginary_modes": false, "highest_frequency_cm-1": 710, "optical_frequencies_at_gamma_cm-1": [63, 64, 94, 94, 117, 118, 119, 134, 143, 143, 164, 177, 177, 178, 184, 184, 188, 188, 192, 202, 214, 219, 219, 220, 234, 236, 237, 238, 238, 244, 245, 260, 261, 262, 266, 267, 270, 270, 271, 271, 272, 287, 300, 308, 318, 318, 320, 320, 335, 339, 361, 361, 365, 366, 371, 371, 401, 430, 431, 436, 436, 478, 550, 656, 657, 658, 659, 700, 701], "highest_longitudinal_frequency_at_gamma_cm-1": 703, "frequencies_at_zone_boundary_cm-1": {"A": [39, 39, 39, 39, 98, 98, 106, 106, 106, 106, 129, 129, 165, 165, 165, 165, 183, 183, 184, 184, 186, 186, 216, 216, 223, 223, 223, 223, 225, 225, 247, 247, 248, 248, 262, 262, 262, 262, 271, 271, 271, 271, 277, 277, 308, 308, 320, 320, 320, 320, 326, 326, 366, 366, 366, 366, 366, 366, 394, 394, 433, 433, 433, 433, 548, 548, 657, 657, 658, 658, 700, 700], "M": [42, 99, 104, 115, 118, 122, 122, 127, 136, 138, 152, 163, 163, 171, 176, 181, 186, 186, 189, 190, 196, 198, 201, 202, 204, 205, 216, 224, 227, 228, 228, 230, 233, 238, 238, 245, 249, 256, 265, 270, 271, 271, 275, 286, 289, 293, 294, 295, 300, 302, 316, 327, 330, 340, 342, 344, 403, 408, 414, 430, 440, 442, 449, 454, 454, 467, 667, 672, 683, 692, 705, 707], "L": [79, 79, 116, 116, 120, 120, 129, 129, 136, 136, 154, 154, 155, 155, 179, 179, 187, 187, 194, 194, 198, 198, 202, 202, 205, 205, 214, 214, 220, 220, 221, 221, 245, 245, 253, 253, 258, 258, 267, 267, 267, 267, 274, 274, 293, 293, 294, 294, 309, 309, 315, 315, 334, 334, 343, 343, 410, 410, 417, 417, 443, 443, 447, 447, 464, 464, 670, 670, 687, 687, 706, 706]}, "dispersion_cm-1": {"(ζ, 0, 0)": {"ζ = 0": [0, 0, 0, 63, 64, 94, 94, 117, 118, 119, 134, 143, 143, 164, 177, 178, 184, 184, 188, 188, 189, 192, 203, 214, 219, 220, 223, 234, 236, 237, 238, 238, 244, 245, 260, 261, 262, 267, 270, 270, 271, 271, 272, 276, 287, 300, 308, 318, 320, 320, 335, 336, 339, 361, 361, 365, 366, 371, 401, 430, 431, 431, 436, 436, 478, 550, 656, 658, 659, 700, 701, 702], "ζ = 1/4*": [38, 61, 77, 95, 103, 105, 116, 122, 130, 131, 135, 152, 156, 156, 167, 169, 180, 185, 185, 189, 201, 204, 209, 211, 216, 218, 222, 226, 228, 230, 237, 239, 240, 242, 243, 251, 253, 264, 265, 269, 271, 273, 277, 280, 289, 291, 299, 312, 316, 318, 322, 327, 330, 339, 350, 353, 380, 391, 414, 424, 439, 439, 444, 458, 465, 498, 661, 664, 679, 697, 702, 706], "ζ = 1/2": [43, 99, 105, 115, 118, 122, 122, 127, 136, 138, 152, 163, 163, 171, 176, 181, 185, 186, 189, 190, 196, 198, 201, 202, 203, 204, 216, 223, 227, 228, 228, 230, 232, 238, 238, 246, 249, 256, 264, 271, 271, 272, 274, 285, 289, 293, 294, 295, 300, 303, 316, 328, 331, 340, 342, 344, 403, 408, 414, 430, 440, 442, 449, 454, 455, 468, 667, 672, 684, 693, 708, 709]}, "(ζ, ζ, 0)": {"ζ = 0": [0, 0, 0, 63, 64, 94, 94, 117, 118, 119, 134, 143, 143, 164, 177, 178, 184, 184, 188, 188, 189, 192, 203, 214, 219, 219, 224, 234, 236, 237, 238, 238, 244, 245, 260, 261, 262, 267, 270, 270, 271, 271, 272, 276, 287, 300, 308, 318, 320, 320, 335, 336, 339, 361, 361, 365, 366, 371, 401, 430, 431, 431, 436, 436, 478, 550, 657, 658, 659, 700, 701, 702], "ζ = 1/3*": [78, 78, 115, 132, 136, 138, 138, 138, 139, 139, 142, 152, 152, 154, 154, 171, 175, 175, 176, 186, 199, 199, 207, 211, 212, 213, 213, 218, 224, 225, 234, 242, 242, 244, 250, 251, 252, 253, 254, 260, 260, 273, 274, 282, 291, 292, 295, 301, 301, 301, 318, 318, 332, 333, 345, 347, 417, 417, 418, 418, 433, 433, 441, 441, 463, 475, 676, 676, 684, 684, 706, 710], "ζ = 1/2": [43, 99, 105, 115, 118, 122, 122, 127, 136, 138, 152, 163, 163, 171, 176, 181, 185, 186, 189, 190, 196, 198, 201, 202, 203, 204, 216, 223, 227, 228, 228, 230, 232, 238, 238, 246, 249, 256, 264, 271, 271, 272, 274, 285, 289, 293, 294, 295, 300, 303, 316, 328, 331, 340, 342, 344, 403, 408, 414, 430, 440, 442, 449, 454, 455, 468, 667, 672, 684, 693, 708, 709]}, "(0, 0, ζ)": {"ζ = 0": [0, 0, 0, 63, 64, 94, 94, 117, 118, 119, 134, 143, 143, 164, 177, 177, 178, 184, 184, 188, 188, 192, 214, 214, 219, 219, 220, 234, 236, 237, 238, 238, 244, 245, 260, 261, 262, 266, 267, 270, 270, 271, 271, 272, 300, 308, 318, 318, 320, 320, 335, 339, 361, 361, 365, 366, 371, 371, 384, 401, 431, 431, 436, 436, 539, 550, 656, 657, 658, 659, 700, 701], "ζ = 1/4*": [20, 20, 51, 55, 56, 98, 98, 114, 115, 120, 127, 148, 150, 150, 178, 178, 179, 179, 181, 187, 187, 191, 215, 215, 219, 219, 220, 231, 232, 232, 241, 242, 248, 249, 260, 261, 265, 265, 266, 270, 271, 271, 272, 284, 290, 317, 319, 319, 320, 320, 330, 332, 363, 363, 365, 366, 370, 370, 388, 399, 431, 431, 435, 435, 542, 550, 656, 657, 657, 658, 700, 701], "ζ = 1/2": [39, 39, 39, 39, 98, 98, 106, 106, 106, 106, 129, 129, 165, 165, 165, 165, 183, 183, 184, 184, 186, 186, 216, 216, 223, 223, 223, 223, 225, 225, 247, 247, 248, 248, 262, 262, 262, 262, 271, 271, 271, 271, 277, 277, 308, 308, 320, 320, 320, 320, 326, 326, 366, 366, 366, 366, 366, 366, 394, 394, 433, 433, 433, 433, 548, 548, 657, 657, 658, 658, 700, 700]}}, "density_of_states": {"bin_width_cm-1": 40, "percent_of_modes": [0, 2, 6, 10, 11, 15, 15, 10, 8, 2, 6, 6, 1, 0, 0, 0, 3, 5]}, "mean_frequency_cm-1": 289, "mean_frequency_by_element_cm-1": {"Ca": 212, "Co": 248, "N": 388}, "debye_temperature_of_the_mean_frequency_K": 553, "widest_gap_cm-1": 105, "branch_groups": [{"branches": 66, "range_cm-1": [0, 551], "kinetic_energy_percent": {"Ca": 54, "N": 38}}, {"branches": 6, "range_cm-1": [656, 710], "kinetic_energy_percent": {"N": 87, "Co": 12}}], "zero_point_energy_meV_per_atom": 53.7, "vibrational_free_energy_meV_per_atom": {"50 K": 54, "100 K": 52, "200 K": 42, "298 K": 23, "600 K": -75, "1000 K": -261}, "vibrational_entropy_J_per_K_mol_atoms": {"50 K": 1.1, "100 K": 5.2, "200 K": 14.7, "298 K": 22.4, "600 K": 38.2, "1000 K": 50.6}, "isochoric_heat_capacity_J_per_K_mol_atoms": {"50 K": 2.9, "100 K": 9.6, "200 K": 17.6, "298 K": 20.9, "600 K": 23.7, "1000 K": 24.5}, "isochoric_specific_heat_at_298_K_J_per_g_K": 0.678, "mean_on_site_force_constant_N_per_m": {"Ca": 121, "Co": 321, "N": 147}, "rms_displacement_along_one_axis_at_298_K_Å": {"Ca": 0.088, "Co": 0.074, "N": 0.094}, "rms_displacement_along_one_axis_at_0_K_Å": {"Ca": 0.049, "Co": 0.04, "N": 0.063}, "rms_displacement_by_axis_at_298_K_Å": {"Ca": {"c": 0.087, "perpendicular to c": 0.089}, "Co": {"c": 0.086, "perpendicular to c": 0.068}, "N": {"c": 0.105, "perpendicular to c": 0.088}}}, "ground_state": {"method": "r²SCAN", "program": "dft", "energy_above_hull_meV_per_atom": 0, "magnetic_order": "antiferromagnetic"}, "notes_on_the_results": {"notes": ["The zone's boundary is listed only where a wave doubles the cell. The softest mode there has 70% of its kinetic energy on Ca, 18% on N and 12% on Co, and moves the atoms mostly perpendicular to c.", "The forces are those of its calculated antiferromagnetic order at 0 K.", "The remaining notes are on the crystal's structure and ground state.", "Without a U, the gap in r²SCAN of a compound with moments on an open d shell can be several times too narrow."]}, "run_times": {"this_property": ["r²SCAN single point, 93 runs (spin-polarised): from 53 s (48 atoms, 64 k-points) to 4.0 min (96 atoms, 32 k-points) on 16 vCPUs (AMD EPYC), summing to 3.7 h.", "PBEsol+U single point, 2 runs (48 atoms, 12 k-points, spin-polarised): 27 to 35 s each on 4 vCPUs (AMD EPYC).", "PBEsol+U single point, 2 runs (48 atoms, spin-polarised): 23 s (54 k-points) and 31 s (64 k-points) on 16 vCPUs (AMD EPYC).", "PBEsol+U search for the lowest filling of the orbitals (48 atoms, 4 k-points, spin-polarised, light settings): 39 s on 4 vCPUs (AMD EPYC).", "PBEsol+U relaxation (48 atoms, 24 k-points, spin-polarised, 5 steps): 28 s on 16 vCPUs (AMD EPYC).", "PBEsol+U single point with band energies, 2 runs (48 atoms, 54 k-points, spin-polarised): 35 s (bands at 10 k-points) and 79 s (bands at 53 k-points) on 16 vCPUs (AMD EPYC).", "PBEsol+U DFPT permittivity and Born charges with their ground state (48 atoms, 45 k-points, further k-points of its own for the field's response, spin-polarised): 2.7 min on 16 vCPUs (AMD EPYC).", "phonopy, phonon spectrum and thermal properties from given force constants (24 atoms): 8 s on 4 vCPUs (AMD EPYC).", "phonopy, phonon density of states from given force constants (24 atoms): 4 s on 4 vCPUs (AMD EPYC).", "phonopy, phonon dispersion from given force constants (24 atoms): 3 s on 4 vCPUs (AMD EPYC).", "Together these used 61 vCPU-hours."]}}